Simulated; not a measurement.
{"formula": "C15H10ClFO3S", "space_group": "P-1", "property": "effective masses", "method": {"name": "r²SCAN+rVV10 without spin–orbit coupling or phonons, as the bare bands' conductivity masses, averaged over each edge's carriers at 300 K", "program": "The DFT code and BoltzTraP2 26.3.1"}, "notes": ["A carrier's mass is the harmonic mean over directions.", "The distance to the next band is the least at one k-point, among the states within 0.1 eV of the edge.", "Values are capped at 50 mₑ. A heavier mass is only rough, and the interpolation's noise can make it far too light.", "Coordinates of k are in the reciprocal axes of the conventional cell.", "The remaining notes are on the crystal's structure and ground state.", "In a crystal of molecules, the gap in r²SCAN+rVV10 was typically 35 to 45% narrower than by G₀W₀ in our tests."], "caution": "Some of these results are doubtful; see the notes after them.", "structure": {"cell": {"a": 7.304, "b": 8.824, "c": 11.324, "alpha": 70.76, "beta": 79.05, "gamma": 69.35}, "sites": [["C", "2i", 0.0879, 0.3326, 0.3921], ["C", "2i", 0.1129, 0.3809, 0.2621], ["C", "2i", 0.1179, 0.1778, 0.9302], ["C", "2i", 0.1245, 0.1291, 0.8244], ["C", "2i", 0.1958, 0.3607, 0.4661], ["C", "2i", 0.2183, 0.0562, 0.0284], ["C", "2i", 0.2315, 0.9642, 0.8209], ["C", "2i", 0.2536, 0.4603, 0.2038], ["C", "2i", 0.3259, 0.8906, 0.0266], ["C", "2i", 0.3299, 0.9272, 0.2151], ["C", "2i", 0.3317, 0.4444, 0.4073], ["C", "2i", 0.3347, 0.8425, 0.9195], ["C", "2i", 0.3428, 0.9235, 0.3442], ["C", "2i", 0.3608, 0.4928, 0.2771], ["C", "2i", 0.3981, 0.8095, 0.1494], ["H", "2i", 0.0244, 0.3552, 0.209], ["H", "2i", 0.0375, 0.3046, 0.9357], ["H", "2i", 0.0446, 0.2182, 0.7454], ["H", "2i", 0.1737, 0.3202, 0.5673], ["H", "2i", 0.1948, 0.9611, 0.3901], ["H", "2i", 0.2805, 0.4952, 0.1024], ["H", "2i", 0.4147, 0.4708, 0.4631], ["H", "2i", 0.415, 1.0132, 0.3437], ["H", "2i", 0.4128, 0.7155, 0.914], ["H", "2i", 0.4248, 0.798, 0.3975], ["O", "2i", 0.2227, 0.0776, 0.1419], ["O", "2i", 0.3508, 0.418, 0.6964], ["O", "2i", 0.3645, 0.4582, 0.9024], ["S", "2i", 0.4639, 0.4013, 0.7941], ["Cl", "2i", 0.232, 0.9081, 0.6869], ["F", "2i", 0.0468, 0.7454, 0.5505]], "relaxed_in": "r²SCAN+rVV10", "starting_structure": "a measured one from the Crystallography Open Database"}, "values": {"electron_mass_mₑ": 7.3, "electron_masses_by_direction_mₑ": {"at 8° from b": 3.6, "at 12° from the normal to the bc plane": 10, "at 14° from the normal to the ab plane": 28}, "electron_density_of_states_mass_mₑ": 6.8, "effective_density_of_conduction_states_at_300_K_per_cm3": 4.4e+20, "conduction_bottom_at": "zone-boundary point k = (0.5, 0.5, 0)", "distance_to_the_next_conduction_band_eV": 0.03, "hole_mass_mₑ": 5.3, "hole_masses_by_direction_mₑ": {"along a": 1.9, "at 16° from the normal to the ac plane": 38, "normal to the ab plane": "over 50"}, "hole_density_of_states_mass_mₑ": 6.9, "effective_density_of_valence_states_at_300_K_per_cm3": 4.5e+20, "valence_top_at": "zone-boundary point k = (0.5, 0, 0)", "distance_to_the_next_valence_band_eV": 0.1}, "ground_state": {"method": "r²SCAN+rVV10", "program": "dft", "energy_above_hull_meV_per_atom": 278, "magnetic_order": "none"}, "notes_on_the_results": {"notes": ["Holes, whose edge lies at the zone-boundary point k = (0.5, 0, 0): 1.85 mₑ along a, 37.7 at 16° from the normal to the ac plane and 350 normal to the ab plane, with a harmonic mean of 5.26. Their density-of-states mass, with all bands and valleys, is 6.87 mₑ. At the edge's own wavevector, the next band lies 0.18 eV lower. Among the states within 0.1 eV of the edge, that vertical distance falls to about 0.10 eV.", "HSE06 puts the valence top at zone-boundary point k = (0.5, 0, 0.5), so the holes' masses may differ from these."], "on_the_method": {"known_error": "We have no test on crystals of molecules or on bands as narrow as its electrons' and holes', whose masses depend strongly on the functional, and whose real carriers often hop as small polarons."}}, "run_times": {"this_property": ["r²SCAN+rVV10 single point with band energies, 6 runs (62 atoms, 18 k-points): from 10 s (bands at 33 k-points) to 97 s (bands at 320 k-points) on 16 vCPUs, summing to 5.5 min.", "BoltzTraP2, band interpolation and Boltzmann transport (62 atoms, 9 bands, 343 irreducible k-points): 3 s on 4 vCPUs (AMD EPYC).", "Together these used 87 vCPU-minutes."]}}